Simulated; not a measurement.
{"material": "amorphous SiO₂/largely crystalline HfO₂ with an oxide layer of 50% Rb and 50% Tb", "family": "dipole layers between amorphous silica and largely crystalline hafnia", "design": {"dopant": "Rb", "codopant": "Tb", "share": 50}, "added_cations_1e14_per_cm2": {"Rb": 3.63, "Tb": 3.63}, "method": "Learned potentials made this structure. NEP89 quenched the two films, and PET-MAD relaxed them, and then, with every mass set to 25 u, melted the middle of the stack at 5000 K, held it at 3200 K for 4.5 ps, cooled it to 1400 K in 9 ps and then to 100 K, and relaxed it. r²SCAN in our DFT code at 500 eV (PAW, Γ point, dipole correction) then relaxed it for up to 12 steps, towards 0.12 eV/Å. Atoms tagged 0 stayed where the potentials put them, and those tagged 2 moved as one body. The undoped stacks' and crystalline oxides' values were calculated beforehand in our DFT code, with the same PAW files. A threshold shift is the vacuum step of a blank, which is the same stack with a layer of HfO₂, less this stack's. The learned potential is poor for open 4f shells, so it melted Y in place of Tb, and only the DFT relaxation tells the two apart. There Tb is trivalent, with its 4f electrons held in the core, so their levels are left out of the gap.", "check_against_measurements": "This method missed its check: for six elements, differences between mean shifts were 0.32 V off, where 0.25 was allowed and predicting no change gives 0.44. That supports a large change's direction, and not its size. The other quantities are unchecked. No measured shift was compared for Rb. No measured shift was compared for Tb.", "limits": "There is no silicon channel, gate metal or fixed charge, and the layer was put at the interface by hand. The potentials have no explicit long-range electrostatics. PET-MAD's energies favour large dipoles more than r²SCAN's do, so it probably exaggerates differences between layers. The slab's free faces can set its gap. The melt's height is fixed by an assumed volume for each oxide, which the added thickness mostly repeats.", "note": "This is one small glass. Its step scatters from glass to glass by 0.6 to 1.2 V, depending on the layer, so only the mean of many is a prediction. A state's shares are as our DFT code divides it among the atoms, and another division would give other shares.", "caution": "Some of these results are doubtful; see the notes after them.", "zero_of_the_shifts": "The blank only adds HfO₂ to HfO₂, which should shift nothing, yet its vacuum step lies 0.26 ± 0.05 V from that of the stack with no layer, for an unknown cause. So the zero of these shifts is unsure by about that much, and those from the blank were mostly more negative than the measured ones.", "threshold_shift_of_all_cells_V": {"mean": -1.155, "standard_error": 0.095, "cells": 125, "mean_from_the_stack_with_no_layer": -0.887}, "r2SCAN": {"vacuum_step_hafnia_less_silica_eV": 0.898, "slab_gap_eV": 3.029, "highest_filled_state_shares": {"O": 0.96, "Si": 0.0, "Hf": 0.04, "Tb": 0.0, "Rb": 0.0}, "lowest_empty_state_shares": {"O": 0.63, "Si": 0.36, "Hf": 0.0, "Tb": 0.0, "Rb": 0.01}, "threshold_shift_V": -1.632, "largest_force_left_eV_per_angstrom": 0.776, "dopants": {"Rb": {"effective_coordination_number": 6.71, "oxygen_bond_angstrom": 2.983, "share_of_its_oxygens_on_Si": 0.68, "share_of_its_oxygens_on_Hf": 0.28}, "Tb": {"effective_coordination_number": 5.27, "oxygen_bond_angstrom": 2.265, "share_of_its_oxygens_on_Si": 0.31, "share_of_its_oxygens_on_Hf": 0.62}}, "Si_O_Si_bridges": 45, "oxygens_on_one_Si": 6, "O_O_bonds": 0}, "structure_from_the_learned_potentials": {"cell_angstrom": [10.5, 10.5, 29.0], "elements": "O O Si O O O O O O O Si O O O Si Si O O Si Si O O Si Si O O Si O Si Si O Si Si Si Si Si O Si Si O Si O Si O O O O O Si O O O O O O Si O O O O O O O Si O O Si O O O O O O Hf Hf Hf O O O Hf O O O O O Hf O O O Hf Hf Hf O O O Hf O O O O O Hf O O O O O O O Hf O O O O Hf O Hf O O Hf Hf O O O Hf O O O O O Hf O Hf Hf Hf Hf O Hf O O O Hf O Hf Tb O Rb O Rb Tb O Tb O O Rb Rb Tb O O O", "tags": "1010001011010010111101101000001110001111111110101111000010000010000101112211222121112211111212222121121221212212111112122111222222211112111222211111111111111111", "positions_angstrom": [[8.474, 8.7, 9.937], [10.096, 2.97, 5.95], [0.98, 9.993, 11.015], [10.276, 7.886, 8.073], [8.275, 9.634, 7.43], [0.673, 5.413, 7.192], [0.968, 4.32, 14.496], [6.567, 9.819, 5.285], [3.961, 7.885, 12.245], [0.684, 1.084, 11.403], [7.968, 6.648, 6.299], [7.422, 4.362, 12.104], [10.433, 0.871, 7.494], [6.603, 4.826, 8.291], [8.657, 5.382, 11.654], [10.237, 1.318, 5.94], [5.318, 3.599, 10.779], [6.744, 1.719, 12.077], [7.563, 9.435, 14.074], [1.787, 5.05, 10.534], [8.426, 7.992, 5.443], [4.384, 1.635, 13.357], [6.764, 3.074, 11.259], [3.906, 7.888, 7.849], [3.192, 4.613, 9.797], [9.047, 0.356, 5.315], [1.273, 0.52, 8.325], [5.052, 3.951, 6.469], [8.095, 9.594, 5.817], [8.754, 8.41, 8.382], [7.631, 2.914, 9.884], [3.959, 9.038, 11.132], [4.002, 3.182, 9.948], [2.573, 0.771, 5.786], [4.541, 2.48, 6.92], [5.128, 10.182, 5.95], [2.507, 9.752, 11.346], [0.799, 5.381, 13.303], [8.885, 8.488, 11.503], [9.904, 4.909, 12.521], [8.099, 4.177, 8.993], [5.088, 10.181, 11.497], [5.5, 0.75, 12.748], [3.092, 2.306, 10.97], [0.73, 6.846, 13.957], [2.347, 10.496, 7.221], [8.048, 9.392, 12.494], [4.578, 6.407, 7.7], [1.517, 2.233, 10.596], [1.946, 5.461, 12.095], [8.613, 5.326, 10.025], [0.858, 3.698, 10.64], [7.896, 7.128, 7.868], [5.435, 1.147, 6.632], [3.135, 2.264, 6.124], [9.962, 4.317, 6.912], [8.468, 6.963, 11.928], [4.354, 2.448, 8.527], [2.32, 7.533, 7.61], [6.473, 6.124, 5.942], [8.878, 5.3, 6.189], [1.109, 0.936, 5.105], [4.082, 8.455, 9.472], [0.96, 6.769, 8.085], [9.624, 3.639, 8.359], [4.681, 8.892, 6.835], [5.628, 5.337, 7.092], [1.657, 1.892, 9.021], [3.78, 10.468, 5.026], [10.454, 8.923, 11.646], [6.329, 0.005, 13.967], [0.874, 9.9, 9.399], [5.805, 5.637, 21.963], [7.06, 2.135, 23.545], [8.729, 3.59, 18.366], [6.06, 2.22, 19.785], [8.528, 5.639, 22.15], [5.806, 2.135, 21.963], [5.768, 0.386, 23.92], [2.904, 7.17, 17.778], [5.766, 7.392, 23.919], [1.944, 0.316, 20.139], [2.312, 9.209, 18.203], [1.499, 7.262, 16.423], [0.513, 3.887, 23.911], [9.644, 7.387, 22.438], [4.924, 9.495, 18.174], [9.206, 7.242, 16.552], [6.787, 6.552, 17.855], [3.433, 0.375, 18.725], [8.618, 0.35, 18.791], [7.062, 9.134, 23.545], [7.45, 1.943, 18.233], [3.28, 2.138, 22.159], [5.808, 9.132, 21.961], [9.642, 3.887, 22.437], [0.514, 0.386, 23.912], [7.236, 7.415, 20.12], [8.53, 9.136, 22.151], [7.063, 4.097, 19.504], [10.036, 9.245, 18.26], [4.392, 7.39, 22.449], [9.944, 7.429, 20.254], [8.209, 7.385, 23.968], [2.954, 3.887, 23.971], [4.686, 7.489, 20.271], [5.766, 3.889, 23.92], [9.653, 5.553, 18.5], [8.207, 3.887, 23.963], [1.805, 9.136, 23.545], [9.89, 3.725, 20.236], [0.512, 7.387, 23.912], [7.501, 9.201, 18.205], [7.163, 0.389, 20.182], [5.874, 5.867, 19.681], [4.655, 2.177, 18.345], [0.804, 2.052, 19.849], [0.556, 5.631, 21.955], [9.973, 1.917, 18.3], [1.806, 5.635, 23.543], [7.061, 5.637, 23.544], [1.927, 3.843, 20.188], [4.64, 0.404, 20.334], [8.93, 4.016, 16.469], [9.643, 0.388, 22.439], [3.278, 9.14, 22.159], [2.954, 0.388, 23.974], [3.278, 5.639, 22.157], [0.553, 2.135, 21.957], [8.209, 0.386, 23.966], [4.394, 0.388, 22.45], [9.916, 0.353, 20.341], [8.642, 7.412, 18.524], [0.903, 9.031, 19.8], [6.035, 9.117, 19.879], [4.394, 3.89, 22.448], [4.66, 3.887, 20.315], [3.318, 3.808, 18.754], [1.784, 5.143, 17.96], [0.555, 9.132, 21.957], [8.526, 2.136, 22.151], [1.807, 2.137, 23.543], [2.952, 7.387, 23.972], [0.689, 5.531, 19.835], [6.065, 8.276, 16.621], [1.139, 6.232, 9.636], [9.144, 2.225, 14.145], [4.299, 5.583, 18.312], [2.442, 1.829, 14.984], [0.109, 5.51, 16.3], [1.88, 7.195, 19.657], [2.717, 7.931, 14.305], [4.108, 7.514, 16.115], [2.204, 2.063, 18.268], [5.666, 6.42, 10.685], [6.648, 5.15, 15.338], [10.496, 8.943, 15.975], [6.928, 8.08, 14.663], [1.689, 9.614, 14.819], [8.782, 9.982, 14.994]]}, "structure_after_r2SCAN": {"cell_angstrom": [10.5, 10.5, 29.0], "elements": "O O Si O O O O O O O Si O O O Si Si O O Si Si O O Si Si O O Si O Si Si O Si Si Si Si Si O Si Si O Si O Si O O O O O Si O O O O O O Si O O O O O O O Si O O Si O O O O O O Hf Hf Hf O O O Hf O O O O O Hf O O O Hf Hf Hf O O O Hf O O O O O Hf O O O O O O O Hf O O O O Hf O Hf O O Hf Hf O O O Hf O O O O O Hf O Hf Hf Hf Hf O Hf O O O Hf O Hf Tb O Rb O Rb Tb O Tb O O Rb Rb Tb O O O", "tags": "1010001011010010111101101000001110001111111110101111000010000010000101112211222121112211111212222121121221212212111112122111222222211112111222211111111111111111", "positions_angstrom": [[8.515, 8.704, 9.931], [10.096, 2.97, 5.95], [1.065, 9.968, 10.986], [10.276, 7.886, 8.073], [8.275, 9.634, 7.43], [0.673, 5.413, 7.192], [1.097, 3.851, 13.997], [6.567, 9.819, 5.285], [3.972, 7.747, 12.067], [0.761, 1.061, 11.397], [7.968, 6.648, 6.299], [7.412, 4.385, 12.043], [10.433, 0.871, 7.494], [6.603, 4.826, 8.291], [8.665, 5.362, 11.583], [10.237, 1.318, 5.94], [5.343, 3.638, 10.743], [6.744, 1.717, 12.006], [7.563, 9.257, 13.981], [1.848, 5.035, 10.429], [8.426, 7.992, 5.443], [4.465, 1.521, 13.394], [6.778, 3.091, 11.225], [3.906, 7.888, 7.849], [3.239, 4.622, 9.675], [9.047, 0.356, 5.315], [1.273, 0.52, 8.325], [5.052, 3.951, 6.469], [8.095, 9.594, 5.817], [8.754, 8.41, 8.382], [7.644, 2.903, 9.85], [4.013, 8.996, 11.091], [4.035, 3.209, 9.928], [2.573, 0.771, 5.786], [4.541, 2.48, 6.92], [5.128, 10.182, 5.95], [2.608, 9.795, 11.268], [0.807, 5.095, 13.051], [8.986, 8.464, 11.477], [9.935, 4.709, 12.238], [8.093, 4.175, 8.969], [5.18, 10.08, 11.519], [5.594, 0.677, 12.733], [3.141, 2.348, 10.975], [0.603, 6.497, 13.773], [2.347, 10.496, 7.221], [8.185, 9.43, 12.435], [4.578, 6.407, 7.7], [1.578, 2.223, 10.589], [2.044, 5.419, 11.981], [8.569, 5.365, 9.955], [0.926, 3.685, 10.512], [7.896, 7.128, 7.868], [5.435, 1.147, 6.632], [3.135, 2.264, 6.124], [9.962, 4.317, 6.912], [8.61, 6.941, 11.901], [4.354, 2.448, 8.527], [2.32, 7.533, 7.61], [6.473, 6.124, 5.942], [8.878, 5.3, 6.189], [1.109, 0.936, 5.105], [4.123, 8.476, 9.422], [0.96, 6.769, 8.085], [9.624, 3.639, 8.359], [4.681, 8.892, 6.835], [5.628, 5.337, 7.092], [1.719, 1.86, 9.02], [3.78, 10.468, 5.026], [10.566, 8.876, 11.607], [6.554, 0.063, 13.938], [0.884, 9.89, 9.381], [5.965, 4.603, 21.436], [7.22, 1.101, 23.018], [8.895, 2.566, 17.886], [6.224, 1.187, 19.259], [8.688, 4.605, 21.623], [5.966, 1.101, 21.436], [5.928, -0.648, 23.392], [3.091, 6.123, 17.384], [5.926, 6.358, 23.392], [2.112, -0.687, 19.614], [2.556, 8.135, 17.816], [1.654, 6.365, 16.06], [0.673, 2.853, 23.384], [9.804, 6.353, 21.911], [5.146, 8.522, 17.598], [9.21, 6.322, 16.078], [6.988, 5.407, 17.404], [3.606, -0.656, 18.186], [8.773, -0.666, 18.222], [7.222, 8.1, 23.018], [7.594, 0.947, 17.681], [3.44, 1.104, 21.632], [5.968, 8.098, 21.434], [9.803, 2.853, 21.91], [0.674, -0.648, 23.385], [7.371, 6.381, 19.65], [8.69, 8.102, 21.624], [7.223, 3.046, 19.02], [10.22, 8.226, 17.778], [4.552, 6.356, 21.922], [10.106, 6.413, 19.759], [8.37, 6.351, 23.441], [3.115, 2.853, 23.444], [4.818, 6.466, 19.64], [5.927, 2.855, 23.393], [9.797, 4.552, 18.033], [8.367, 2.853, 23.436], [1.965, 8.102, 23.018], [10.051, 2.697, 19.711], [0.673, 6.353, 23.385], [7.66, 8.136, 17.749], [7.333, -0.615, 19.623], [6.03, 4.812, 19.173], [4.838, 1.188, 17.787], [0.956, 1.01, 19.332], [0.716, 4.597, 21.428], [10.134, 0.904, 17.775], [1.966, 4.601, 23.016], [7.222, 4.603, 23.017], [2.078, 2.804, 19.7], [4.802, -0.628, 19.79], [9.11, 3.009, 15.998], [9.803, -0.646, 21.912], [3.438, 8.105, 21.632], [3.114, -0.646, 23.447], [3.439, 4.605, 21.63], [0.713, 1.101, 21.43], [8.369, -0.648, 23.439], [4.554, -0.646, 21.923], [10.066, -0.667, 19.797], [8.775, 6.385, 18.113], [1.077, 8.018, 19.313], [6.183, 8.113, 19.346], [4.554, 2.855, 21.921], [4.816, 2.849, 19.796], [3.454, 2.77, 18.273], [1.931, 4.14, 17.485], [0.715, 8.098, 21.43], [8.686, 1.102, 21.624], [1.967, 1.102, 23.016], [3.112, 6.353, 23.445], [0.857, 4.497, 19.35], [6.308, 7.142, 16.152], [1.148, 6.239, 9.617], [9.306, 1.556, 13.717], [4.48, 4.484, 17.757], [2.262, 1.181, 14.73], [0.166, 4.65, 15.933], [2.035, 6.148, 19.224], [2.861, 7.252, 14.096], [4.257, 6.576, 15.716], [2.365, 1.041, 17.744], [5.79, 6.46, 10.658], [6.145, 2.852, 15.536], [10.568, 8.044, 15.527], [6.713, 7.897, 14.127], [1.867, 8.961, 14.636], [8.81, 9.405, 15.02]]}, "notes_on_the_results": {"known_limit": "Where our DFT code holds a lanthanide's 4f shell in the core, it uses pslibrary's PAW files with an added f projector. That projector was set by agreement with VASP, so a repeat in VASP isn't wholly independent. "}, "run_times": ["melt and quench of 2 cells with the learned potential PET-MAD, 64 runs (160 atoms): 2,003 to 4,885 s each on 4 vCPUs (AMD EPYC, Intel Xeon).", "r²SCAN relaxation in our DFT code, 125 runs (160 atoms): 117 to 984 s each on 16 vCPUs (AMD EPYC, Intel Xeon).", "HSE06 single point in our DFT code, 4 runs (160 atoms): 508 to 634 s each on 16 vCPUs (AMD EPYC)."]}